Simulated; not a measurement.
{"material": "amorphous Si₆₉Mg₃₁ oxynitride with 25% N", "nominal_atomic_percent": {"Mg": 12.39, "N": 15.01, "O": 45.03, "Si": 27.58}, "how_its_cells_were_made": "The learned potential PET-MAD-S 1.6 cooled 6 melts of about 100 atoms (starting temperature 3700 to 4400 K) at 82 to 96 K/ps, with its pressure corrected to DFT's, to 45% of their starting temperature, and then to 300 K in a few ps. VASP, in r²SCAN+rVV10 without spin, then relaxed each glass's atoms and volume at 0 K. Springs kept the hot anions from pairing. So fast a quench leaves more disorder than a real glass has, and the composition may really crystallise or unmix.", "cell": "Number 5 of 6. One cell's values scatter about the glass's.", "atoms_in_the_cell": {"Mg": 13, "N": 16, "O": 45, "Si": 28}, "structure": {"method": "A learned potential's quench, last relaxed in r²SCAN+rVV10 by our DFT code.", "cubic_cell_side_angstrom": 10.687, "positions_angstrom": {"Mg": [[3.86, 10.15, 7.74], [0.48, 3.28, 3.75], [6.34, 1.45, 4.58], [2.44, 9.87, 2.57], [3.7, 5.51, 8.83], [1.4, 8.03, 6.25], [8.23, 4.11, 3.64], [0.96, 1.49, 8.37], [5.55, 8.91, 0.8], [0.99, 0.19, 5.0], [7.47, 0.72, 10.58], [9.35, 0.38, 2.77], [3.37, 2.0, 4.23]], "N": [[2.85, 0.05, 4.41], [7.04, 8.64, 10.05], [6.76, 2.17, 6.56], [6.78, 8.45, 2.56], [3.41, 8.93, 0.08], [10.45, 9.2, 5.37], [4.91, 1.96, 2.75], [3.54, 8.69, 6.29], [3.49, 8.24, 3.45], [7.94, 6.44, 1.1], [3.51, 3.21, 6.0], [2.96, 0.95, 0.85], [8.94, 3.91, 10.66], [8.58, 8.88, 7.61], [0.22, 7.13, 7.58], [0.27, 9.51, 2.64]], "O": [[0.14, 4.68, 8.9], [2.46, 2.63, 8.54], [8.76, 6.74, 9.2], [2.33, 5.74, 2.68], [9.39, 7.48, 3.21], [8.85, 1.38, 1.13], [8.72, 0.48, 6.12], [6.56, 3.31, 4.09], [1.07, 4.28, 5.2], [0.45, 1.4, 6.49], [5.68, 0.24, 0.67], [6.39, 4.85, 10.19], [4.7, 4.69, 2.47], [8.4, 4.07, 7.96], [7.53, 0.28, 3.49], [4.69, 1.28, 7.86], [1.11, 7.33, 4.32], [4.73, 6.82, 8.09], [0.9, 10.07, 0.14], [9.93, 2.14, 8.92], [1.99, 2.49, 2.91], [7.51, 6.04, 3.92], [6.73, 2.34, 9.31], [2.25, 5.25, 7.4], [2.67, 3.86, 0.83], [7.79, 8.94, 5.04], [5.89, 7.21, 5.72], [0.53, 2.38, 0.71], [2.08, 6.57, 9.44], [8.54, 6.6, 6.38], [9.47, 8.55, 0.43], [4.7, 3.82, 8.52], [3.7, 6.26, 0.55], [1.22, 7.58, 0.94], [3.15, 5.92, 5.12], [5.42, 9.99, 4.57], [5.72, 9.12, 7.58], [9.7, 3.57, 2.52], [7.06, 3.93, 1.82], [10.28, 1.43, 4.17], [6.84, 4.8, 6.08], [4.94, 2.76, 0.29], [2.34, 10.64, 8.82], [8.99, 3.15, 5.56], [7.11, 0.17, 8.62]], "Si": [[7.12, 9.21, 8.47], [9.24, 7.28, 7.71], [6.36, 1.46, 7.95], [5.68, 3.48, 9.77], [7.69, 3.54, 6.61], [9.55, 3.67, 9.05], [8.28, 7.6, 10.52], [4.9, 7.79, 6.88], [7.85, 7.18, 2.69], [2.03, 2.42, 1.3], [0.23, 8.89, 1.04], [3.36, 5.08, 1.65], [2.65, 6.84, 3.85], [4.66, 1.38, 1.18], [7.64, 4.84, 0.57], [3.72, 2.72, 7.6], [6.84, 9.54, 3.84], [8.93, 9.55, 6.05], [7.18, 6.27, 5.56], [9.75, 1.67, 5.71], [1.02, 5.89, 8.32], [2.6, 7.44, 0.08], [10.58, 8.36, 3.87], [2.48, 4.58, 5.86], [3.83, 9.38, 4.7], [5.73, 3.45, 2.73], [9.66, 2.8, 1.07], [2.47, 10.33, 10.4]]}}, "density": {"method": "The volume that VASP's r²SCAN+rVV10 gave after the learned potential's quench.", "known_error": "It was 4% from the measured density (root mean square) in 45 oxide glasses and dense films.", "g_per_cm3": 2.78}, "thermal_conductivity": {"method": "Calculated by the harmonic theory of Allen and Feldman, in r²SCAN+rVV10 without spin, by our plane-wave PAW DFT code. That relaxed the cell's atoms again at its volume, to 0.003 eV/Å, and found its force constants by perturbation theory, at 500 eV and Γ. They were interpolated to 4×4×4 wavevectors, with the long-ranged forces of the Born charges. A mode's diffusivity sums its couplings to the others by the heat flux, and we gave that sum's delta function a Gaussian's standard deviation of 1.5 meV, which is four spacings of the lower half of the modes. The modes have Bose–Einstein statistics, and the structure is frozen at every temperature. Anharmonicity, the long free paths of sound waves, any electrons' heat and a film's interfaces are left out.", "known_error": "It usually reads low, and it failed its check on films. For about 55 bulk oxide glasses at room temperature, it gave a median 0.8 of the measured value, and 0.65 to 1.1 for eight in ten. About a quarter of those were measured as diffusivities, which we multiplied by our own heat capacities. For 19 oxide and nitride films the median was 0.8 too, but that range was 0.5 to 1.6, and it predicted the changes between one laboratory's films no better than assuming none. In–Zn and In–Ga–Zn oxides read 0.45 to 0.75, and no oxide of Hf or Zr could be checked. Other temperatures are nearly unchecked, and the cold values can be much lower still, as Si₃N₄'s was at 100 K.", "at_300_k_w_per_m_k": 1.1, "along_x_y_and_z_at_300_k_w_per_m_k": [1.17, 1.04, 1.09], "by_temperature_w_per_m_k": {"100 K": 0.49, "150 K": 0.724, "200 K": 0.89, "250 K": 1.01, "300 K": 1.1, "400 K": 1.22, "500 K": 1.29, "600 K": 1.34}}, "dielectric_response": {"method": "Perturbation theory in r²SCAN+rVV10 by our DFT code, on a shifted 2×2×2 mesh, with the ions' part from the harmonic modes at Γ. One soft mode can dominate that part in a cell.", "known_error": "These weren't themselves checked against measurements. In 356 oxide cells both constants were a median 2% above those of a method in VASP, whose static constant erred by about 25% against measured oxides. That one was 1.6 to 1.8 times too high for five of nine films with much La or Zr, and only 0.4 to 0.6 of the four highest measured constants, those of Nb₂O₅, SrTa₂O₆, LaLuO₃ and a bismuth borate.", "electronic_dielectric_constant": 2.88, "static_dielectric_constant": 7.03, "mean_born_charges_e": {"Mg": 2.02, "N": -2.11, "O": -1.81, "Si": 3.18}}, "run_times": ["r²SCAN+rVV10 relaxation, perturbation theory with a field and Allen–Feldman sums in our DFT code (102 atoms): 390 s on 16 vCPUs (AMD EPYC)."]}